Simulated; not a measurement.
{"formula": "Ba3Al3As5", "space_group": "R-3c", "property": "band gap", "method": {"name": "HSE06, without phonons or spin–orbit coupling, but for the values that name the coupling", "program": "dft", "known_error": "In our tests on 150 semiconductors to which it gave 1 to 4 eV, HSE06 missed the measured gap by 0.3 eV on average, and was up to about 1 eV too narrow in ionic ones."}, "notes": ["Coordinates of k are in the reciprocal axes of the conventional cell."], "structure": {"cell": {"a": 14.969, "c": 29.713}, "sites": [["Ba", "6a", 0, 0, 0.25], ["Ba", "12c", 0, 0, 0.1017], ["Ba", "36f", 0.0243, 0.472, 0.3272], ["Al", "18e", 0.271, 0, 0.25], ["Al", "36f", 0.0315, 0.4767, 0.0489], ["As", "18e", 0.6306, 0, 0.25], ["As", "36f", 0.0393, 0.2237, 0.9313], ["As", "36f", 0.0633, 0.1988, 0.3117]], "relaxed_in": "r²SCAN+rVV10", "starting_structure": "a measured one from the Crystallography Open Database"}, "values": {"band_gap_eV": 1.95, "gap_type": "indirect", "valence_top_at": "zone-boundary point k = (0, 0.5, 1)", "conduction_bottom_at": "Γ", "least_direct_gap_eV": 1.99, "least_direct_gap_at": "zone-boundary point k = (0, 0.5, 1)", "band_gap_with_spin_orbit_eV": 1.94}, "ground_state": {"method": "r²SCAN+rVV10", "program": "dft", "energy_above_hull_meV_per_atom": 0, "band_gap_eV": 1.63, "magnetic_order": "none"}, "notes_on_the_results": {"notes": ["The gap with spin–orbit coupling is HSE06's, less the 0.01 eV that the coupling takes from the gap in r²SCAN on this structure."]}, "run_times": {"this_property": ["HSE06 single point (66 atoms, 4 k-points): 28 s on 32 vCPUs (AMD EPYC).", "r²SCAN single point, 2 runs (66 atoms): 17 s (9 k-points) and 25 s (3×3×3 k-mesh) on 16 vCPUs (AMD EPYC).", "r²SCAN single point with band energies, 2 runs (66 atoms, 9 k-points): 66 s (bands at 21 k-points) and 75 s (bands at 25 k-points) on 16 vCPUs (AMD EPYC).", "r²SCAN+SOC single point with band energies (66 atoms, 9 k-points, with a search for the band edges over many further k-points): 2.2 min on 16 vCPUs (AMD EPYC).", "Together these used 99 vCPU-minutes.", "Of these, the runs added for a study of the band edges with spin–orbit coupling (methods run: r²SCAN, r²SCAN+SOC) used 84 vCPU-minutes.", "A calculation may also rest on runs that weren't added for it."]}}